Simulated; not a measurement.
{"material": "amorphous Hf₀.₉Y₀.₁O₁.₆₇N₀.₁₉ on 4H-SiC", "family": "amorphous insulators on GaN and silicon carbide", "design": {"channel": "4H-SiC", "host": "Hf", "guest": "Y", "share": 0.1, "nitrogen": 0.1}, "what": "band alignment of amorphous Hf₀.₉Y₀.₁O₁.₆₇N₀.₁₉ on 4H-SiC(0001)", "method": "The line-up is the mean of 10 stacks in r²SCAN, and the insulator's edges are the median of 6 vibrating cells in dielectric-dependent PBE0. All were quenched with the learned potential PET-MAD. The channel's edges are HSE06's, with spin–orbit coupling. The code is our DFT code, but for the channel's lattice and spin–orbit shift and the permittivity, which are VASP's. The interfaces are abrupt, with no interlayer. A stack has a gap if r²SCAN gives it over 0.3 eV at its one k-point. The others are averaged in, and the barriers are unsound if they are the majority. The optical permittivity is from r²SCAN in VASP.", "check_against_measurements": {"summary": "Barriers for holes were compared with 18 photoemission values from three groups, mostly of simple oxides on GaN. A change of insulator within one group's values was 0.63 eV off, against 1.03 eV for predicting no change, but among the metal oxides alone it was hardly better than predicting no change. Barriers for electrons failed the same check (1.6 eV off, no better than no change), and oxynitrides, the interface's own dipole and the other properties are unchecked.", "properties": {"barrier for holes": {"bar": "missed, with an error in a change of 0.63 eV, where 0.5 was allowed and predicting no change gives 1.03", "least_change_taken_as_resolved": "0.65 eV"}}, "failed": {"barrier for electrons": "an error in a change of 1.63 eV, against a bar of 0.50 and 1.60 for predicting no change"}}, "known_limit": "Against 12 measured cases on GaN and SiC, ten of this method's conduction edges were within about 0.8 eV, as often high as low. MgO's was about 3 eV too low, and that of an oxide of Al and Ti 1.5 eV too high. So a change in the barrier for electrons between insulators was no better than predicting none.", "caveats": ["By our own rule, a cell is partly crystallised if its cations' strongest Bragg peak is over half a perfect crystal's. Glassy ones have 0.15 to 0.4 of it, and some lie between.", "The hybrid's gaps of these glasses can miss those of real films by about 2 eV either way. Silica's is 9.9 eV against a measured 8.9 (Afanas'ev and Stesmans, 2000), and MgO's barriers on GaN are 2.3 eV for holes and 0.1 for electrons, against a measured 1.2 and 2.8 (Supardan and colleagues, 2019)."], "against_photoemission": "This very pair wasn't compared. In the check's HfO₂ on 4H-SiC, the insulator's conduction edge over the channel's valence edge is 0.23 eV above one group's measured value, and the barrier for holes is 0.57 eV above one group's measured value. Nitrogen moves the valence edge, and this design may miss by another amount.", "percent_of_stacks_with_a_gap": 100.0, "channel_gap_ev": 3.137, "values": {"electron_barrier_ev": 0.719, "hole_barrier_ev": 1.389, "insulator_gap_ev": 5.245, "density_g_cm3": 8.732, "optical_permittivity": 4.372}, "standard_errors_of_sampling": {"electron_barrier_ev": 0.099, "hole_barrier_ev": 0.102, "insulator_gap_ev": 0.108, "density_g_cm3": 0.106, "optical_permittivity": 0.058}, "partly_crystallised_but_counted_with_the_rest": {"stacks": "2 of 10", "cells_of_the_glass": "0 of 6"}, "definitions": "The barrier for holes is the channel's valence edge less the insulator's, and that for electrons is the insulator's conduction edge less the channel's. By our own rule, the glass's valence edge passes over one filled level for every 20 anions, which in oxides usually puts it 0.2 to 0.7 eV under the highest, and with nitrogen can put it further. Its conduction edge passes over up to as many empty levels that are spread over fewer than ten atoms.", "run_times": ["r²SCAN and HSE06 on the channel's crystal in our DFT code (8 atoms): 8 s on 16 vCPUs (Intel Xeon).", "melt, quench and vibrations of the glass with PET-MAD, 6 runs (100 atoms): 1,628 to 2,664 s each on 4 vCPUs (AMD EPYC).", "r²SCAN relaxation of the glass in our DFT code, 6 runs (100 atoms): 300 to 1,150 s each on 16 vCPUs (Intel Xeon).", "levels of the glass in our DFT code, once with HSE06 and twice with dielectric-dependent PBE0, 6 runs (100 atoms): 595 to 1,118 s each on 16 vCPUs (Intel Xeon).", "melt and quench of the insulator on the channel with PET-MAD, 10 runs (271 atoms): 1,139 to 1,731 s each on 16 vCPUs (AMD EPYC).", "r²SCAN relaxation of the stack in our DFT code, 10 runs (367 atoms): 329 to 711 s each on 16 vCPUs (Intel Xeon)."]}